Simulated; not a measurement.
{"formula": "Mn5VO8", "space_group": "C2/m", "property": "band gap", "method": {"name": "HSE06, without phonons or spin–orbit coupling", "program": "dft", "known_error": "In our tests on 44 magnetic insulators of 3d metals, HSE06 missed the measured gap, mostly an edge of absorption, by 0.7 eV on average, and was usually too wide."}, "notes": ["The least direct gap is taken within one spin.", "Coordinates of k are in the reciprocal axes of the conventional cell.", "The remaining notes are on the crystal's structure and ground state.", "r²SCAN+U can choose the wrong magnetic order, or give one to a crystal that really has none."], "caution": "The crystal's structure or ground state is in some doubt; see the notes after the results.", "values": {"band_gap_eV": 2.48, "gap_type": "between opposite spins", "valence_top_at": "Γ", "conduction_bottom_at": "zone-boundary point k = (1, 0, −0.5)", "least_direct_gap_eV": 2.59, "least_direct_gap_at": "zone-boundary point k = (0, 0, 0.5)", "sizes_of_the_largest_moments_within_atomic_spheres_μB": {"Mn": 4.25}}, "structure": {"cell": {"a": 19.6, "b": 6.223, "c": 5.392, "beta": 99.6}, "sites": [["Mn", "2a", 0, 0, 0], ["Mn", "2b", 0, 0.5, 0], ["Mn", "4h", 0, 0.2482, 0.5], ["Mn", "4i", 0.367, 0, 0.2396], ["Mn", "8j", 0.1322, 0.2453, 0.2567], ["V", "4i", 0.2137, 0, 0.8043], ["O", "4i", 0.0551, 0, 0.3227], ["O", "4i", 0.1843, 0, 0.086], ["O", "4i", 0.3055, 0, 0.865], ["O", "4i", 0.4294, 0, 0.6044], ["O", "8j", 0.0571, 0.2761, 0.8953], ["O", "8j", 0.1843, 0.2239, 0.6369]], "relaxed_in": "r²SCAN+U (U = 1.7 eV on Mn and 1 eV on V)", "starting_structure": "a calculated one from the Materials Project"}, "ground_state": {"method": "r²SCAN+U", "program": "dft", "energy_above_hull_meV_per_atom": 0, "band_gap_eV": 1.32, "magnetic_order": "ferrimagnetic"}, "notes_on_the_results": {"notes": ["The valence top is in the minority spin, and the conduction bottom in the other.", "The remaining notes are on the crystal's structure and ground state.", "In rougher runs, whose k-points may differ, another magnetic order has nearly the lowest one's energy, and a gap in r²SCAN+U that is about 0.6 eV narrower."]}, "run_times": {"this_property": ["HSE06 single point with band energies (28 atoms, 24 k-points, bands at 1 k-point, spin-polarised): 83 s on 16 vCPUs (AMD EPYC)."]}}